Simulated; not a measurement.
{"material": "TaN", "structure_type": "WC type", "space_group": "P-6m2 (187)", "method": "Plane-wave PAW DFT, on a perfect, fully ordered crystal. r²SCAN, PBEsol and RPBE each relaxed it at 0 K within its space group, and searched its primitive cell for a lower electronic or magnetic state. Each keeps its own lattice. The main method is r²SCAN, whose lattice and moments any further method takes, with no such search. Spin–orbit coupling is left out unless it's named. The linearised Boltzmann equation was solved with harmonic phonons and their couplings from density-functional perturbation theory. It leaves out thermal expansion, anharmonicity, defects, and scattering by other electrons or by spins. A mean resistivity is that of the mean conductivity. A mean free path is the Fermi surface's ρλ over the resistivity, unless it's weighted by the current.", "lab_check": "This method missed its lab check. At room temperature the main method differed from the measured phonon-limited resistivities of 10 compounds by a factor of 1.6 on average (7 too low). Studies of one compound can differ by 70%. It differed from 16 less certain values, most of which include defects' resistance, by a factor of 1.9 on average (15 too low).", "conventional_cell_by_method": {"r²SCAN": {"a_A": 2.9365, "c_A": 2.8847}, "PBEsol": {"a_A": 2.9241, "c_A": 2.8708}, "RPBE": {"a_A": 2.9643, "c_A": 2.9129}}, "primitive_cell_in_r²SCAN": {"vectors_A": [[2.9365, 0.0, 0.0], [-1.4683, 2.5431, 0.0], [0.0, 0.0, 2.8847]], "fractional_sites": [["Ta", 0.0, 0.0, 0.0], ["N", 0.6667, 0.3333, 0.5]]}, "by_method": {"r²SCAN": {"resistivity_uohm_cm": {"295 K": {"along a": 27.4, "along c": 44.6, "mean": 31.5}, "373 K": {"along a": 37.8, "along c": 64.4, "mean": 43.8}, "673 K": {"along a": 69.1, "along c": 129.0, "mean": 81.8}}, "at_295_K": {"mean_free_path_nm": {"along a": 73.5, "along c": 86.2}, "current_weighted_mean_free_path_nm": {"along a": 107.0, "along c": 121.0}}, "on_the_0_K_Fermi_surface": {"electron_phonon_coupling": 0.036, "transport_coupling": {"along a": 0.0347, "along c": 0.0392}, "log_mean_phonon_meV": 17.1, "squared_plasma_energy_eV2": {"along a": 0.98, "along c": 0.603}}}, "PBEsol": {"resistivity_uohm_cm": {"295 K": {"along a": 23.2, "along c": 33.2, "mean": 25.8}, "373 K": {"along a": 32.3, "along c": 48.2, "mean": 36.3}, "673 K": {"along a": 61.4, "along c": 99.8, "mean": 70.4}}, "at_295_K": {"mean_free_path_nm": {"along a": 66.3, "along c": 81.3}, "current_weighted_mean_free_path_nm": {"along a": 90.0, "along c": 101.0}}, "on_the_0_K_Fermi_surface": {"electron_phonon_coupling": 0.0364, "transport_coupling": {"along a": 0.0369, "along c": 0.0397}, "log_mean_phonon_meV": 18.7, "squared_plasma_energy_eV2": {"along a": 1.28, "along c": 0.859}}}, "RPBE": {"resistivity_uohm_cm": {"295 K": {"along a": 28.5, "along c": 43.2, "mean": 32.1}, "373 K": {"along a": 38.9, "along c": 61.4, "mean": 44.3}, "673 K": {"along a": 70.7, "along c": 122.0, "mean": 82.2}}, "at_295_K": {"mean_free_path_nm": {"along a": 60.8, "along c": 72.3}, "current_weighted_mean_free_path_nm": {"along a": 82.4, "along c": 90.8}}, "on_the_0_K_Fermi_surface": {"electron_phonon_coupling": 0.0373, "transport_coupling": {"along a": 0.0372, "along c": 0.0412}, "log_mean_phonon_meV": 17.7, "squared_plasma_energy_eV2": {"along a": 1.07, "along c": 0.7}}}, "r²SCAN with spin–orbit coupling": {"resistivity_uohm_cm": {"295 K": {"along a": 39.4, "along c": 37.7, "mean": 38.8}, "373 K": {"along a": 43.3, "along c": 43.2, "mean": 43.3}, "673 K": {"along a": 62.6, "along c": 69.8, "mean": 64.8}}, "at_295_K": {"mean_free_path_nm": {"along a": 157.0, "along c": 218.0}, "current_weighted_mean_free_path_nm": {"along a": 316.0, "along c": 345.0}}, "on_the_0_K_Fermi_surface": {"electron_phonon_coupling": 0.0513, "transport_coupling": {"along a": 0.0569, "along c": 0.0651}, "log_mean_phonon_meV": 22.7, "squared_plasma_energy_eV2": {"along a": 0.209, "along c": 0.197}}}}, "mean_resistivity_at_295_K": {"range_across_methods_as_percent_of_their_mean": 41.0, "over_copper's_in_the_same_functional": {"r²SCAN": 19.0, "PBEsol": 15.9, "RPBE": 17.2, "r²SCAN with spin–orbit coupling": 23.4}}, "convergence_in_r²SCAN_at_295_K": {"meshes": {"electrons": [25, 25, 20], "phonons": [5, 5, 5], "scattering": [24, 24, 20]}, "compared_with": {"electrons": [35, 35, 28], "phonons": [7, 7, 7], "scattering": [34, 34, 28]}, "largest_change_of_the_resistivity_along_an_axis_percent": 0.3}, "run_times": ["r²SCAN relaxation of the crystal, with a search for lower electronic states, in the DFT code (2 atoms): 39 s on 16 vCPUs (AMD EPYC).", "PBEsol relaxation of the crystal, with a search for lower electronic states, in the DFT code (2 atoms): 18 s on 32 vCPUs (AMD EPYC).", "RPBE relaxation of the crystal, with a search for lower electronic states, in the DFT code (2 atoms): 29 s on 32 vCPUs (AMD EPYC).", "r²SCAN phonons and phonon-limited resistivity, in the DFT code, 3 runs (2 atoms): 1,138 to 5,330 s each on 32 vCPUs (AMD EPYC).", "PBEsol phonons and phonon-limited resistivity, in the DFT code, 2 runs (2 atoms): 745 to 1,415 s each on 32 vCPUs (AMD EPYC).", "RPBE phonons and phonon-limited resistivity, in the DFT code, 2 runs (2 atoms): 808 to 1,374 s each on 32 vCPUs (AMD EPYC).", "r²SCAN with spin–orbit coupling phonons and phonon-limited resistivity, in the DFT code, in which at least one calculation stopped for want of memory, 2 runs: 6,663 to 9,823 s each on 32 vCPUs (AMD EPYC).", "r²SCAN with spin–orbit coupling phonons and phonon-limited resistivity, in the DFT code, 2 runs (2 atoms): 304 to 489 s each on one H200."]}